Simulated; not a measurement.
{"material": "amorphous SiO₂/largely crystalline HfO₂ with an oxide layer of 50% V and 50% Y", "family": "dipole layers between amorphous silica and largely crystalline hafnia", "design": {"dopant": "V", "codopant": "Y", "share": 50}, "added_cations_1e14_per_cm2": {"V": 3.63, "Y": 3.63}, "method": "Learned potentials made this structure. NEP89 quenched the two films, and PET-MAD relaxed them, and then, with every mass set to 25 u, melted the middle of the stack at 5000 K, held it at 3200 K for 4.5 ps, cooled it to 1400 K in 9 ps and then to 100 K, and relaxed it. r²SCAN at 500 eV (PAW, Γ point, dipole correction) then relaxed it for up to 12 steps, towards 0.12 eV/Å. Atoms tagged 0 stayed where the potentials put them, and those tagged 2 moved as one body. The undoped stacks' and crystalline oxides' values were calculated beforehand in the DFT code, with the same PAW files. A threshold shift is the vacuum step of a blank, which is the same stack with a layer of HfO₂, less this stack's.", "check_against_measurements": "This method missed its check: for six elements, differences between mean shifts were 0.32 V off, where 0.25 was allowed and predicting no change gives 0.44. That supports a large change's direction, and not its size. The other quantities are unchecked. No measured shift was compared for V. Measured with Y alone, in other stacks: −0.14 V for 0.1 nm of its oxide, and −0.22 V for 0.7 nm (Zheng et al., IEEE Transactions on Electron Devices, 2022).", "limits": "There is no silicon channel, gate metal or fixed charge, and the layer was put at the interface by hand. The potentials have no explicit long-range electrostatics. PET-MAD's energies favour large dipoles more than r²SCAN's do, so it probably exaggerates differences between layers. The slab's free faces can set its gap. The melt's height is fixed by an assumed volume for each oxide, which the added thickness mostly repeats.", "note": "This is one small glass. Its step scatters from glass to glass by 0.6 to 1.2 V, depending on the layer, so only the mean of many is a prediction. A state's shares are as the DFT code divides it among the atoms, and another division would give other shares.", "zero_of_the_shifts": "The blank only adds HfO₂ to HfO₂, which should shift nothing, yet its vacuum step lies 0.26 ± 0.05 V from that of the stack with no layer, for an unknown cause. So the zero of these shifts is unsure by about that much, and those from the blank were mostly more negative than the measured ones. This layer's mean shift is negative from the blank and positive from the stack with no layer, so the calculation doesn't show which way it moves a threshold.", "threshold_shift_of_all_cells_V": {"mean": -0.261, "standard_error": 0.068, "cells": 127, "mean_from_the_stack_with_no_layer": 0.007}, "r2SCAN": {"vacuum_step_hafnia_less_silica_eV": -2.021, "slab_gap_eV": 1.734, "highest_filled_state_shares": {"O": 0.95, "Si": 0.01, "Hf": 0.0, "V": 0.02, "Y": 0.01}, "lowest_empty_state_shares": {"O": 0.23, "Si": 0.0, "Hf": 0.03, "V": 0.74, "Y": 0.0}, "threshold_shift_V": 0.599, "largest_force_left_eV_per_angstrom": 0.094, "dopants": {"V": {"effective_coordination_number": 4.07, "oxygen_bond_angstrom": 1.748, "share_of_its_oxygens_on_Si": 0.18, "share_of_its_oxygens_on_Hf": 0.47}, "Y": {"effective_coordination_number": 5.04, "oxygen_bond_angstrom": 2.247, "share_of_its_oxygens_on_Si": 0.47, "share_of_its_oxygens_on_Hf": 0.42}}, "Si_O_Si_bridges": 42, "oxygens_on_one_Si": 12, "O_O_bonds": 0}, "structure_from_the_learned_potentials": {"cell_angstrom": [10.5, 10.5, 30.0], "elements": "O O Si O O O O O O Si Si O Si Si Si O O O Si O O O Si O O O Si Si O O Si O O O Si O Si O O Si O O O O O Si O Si O Si Si O O Si Si Si O O O O O Si O O O O Si Si O O O O Hf Hf O Hf O O Hf O Hf O O Hf Hf O Hf O Hf O O O O O O Hf O O O O O Hf O Hf O O Hf Hf O O Hf O O O O O O O O O Hf O O O O Hf O O Hf Hf Hf O O Hf O Hf Hf O O O O O Hf O O V O V O O Y Y O O O O V O O Y O O Y V O O O O", "tags": "100001000111110101000100000111101001000111011101100111001001000100101010111212121111222121222211111122111121212122212122121122121111222222221122111111111111111111111111", "positions_angstrom": [[5.433, 4.258, 10.341], [2.27, 1.735, 8.574], [4.449, 5.534, 6.376], [8.019, 7.15, 5.383], [8.524, 3.012, 6.608], [0.334, 4.92, 10.681], [5.318, 6.712, 5.635], [0.569, 9.319, 8.823], [6.514, 10.289, 7.874], [2.679, 0.716, 9.781], [3.513, 6.874, 12.083], [5.667, 8.786, 9.793], [0.083, 0.758, 11.412], [5.351, 8.784, 16.13], [6.81, 8.898, 8.691], [8.433, 2.091, 13.02], [5.598, 1.404, 6.01], [8.326, 8.937, 9.288], [6.651, 0.181, 6.275], [6.735, 7.722, 7.581], [9.37, 0.597, 8.027], [4.819, 8.218, 19.076], [8.494, 4.187, 7.72], [1.124, 5.967, 8.499], [9.398, 8.479, 7.074], [2.342, 7.92, 7.352], [1.857, 1.486, 6.986], [9.788, 3.7, 10.414], [8.337, 9.708, 13.409], [2.663, 6.524, 13.406], [7.988, 3.703, 12.944], [7.057, 4.287, 8.421], [3.898, 3.68, 12.388], [2.818, 5.676, 6.282], [5.484, 4.293, 8.765], [1.582, 3.0, 12.243], [4.62, 2.615, 6.508], [8.17, 0.663, 5.839], [8.886, 5.684, 7.304], [5.619, 8.889, 11.422], [1.495, 0.311, 10.802], [4.919, 6.013, 12.144], [1.88, 10.378, 6.754], [4.147, 8.35, 11.899], [10.14, 2.173, 10.756], [1.694, 5.417, 9.948], [4.791, 5.529, 7.971], [2.858, 3.047, 11.29], [5.759, 10.369, 12.025], [1.972, 9.331, 7.987], [1.638, 6.504, 7.032], [8.653, 4.177, 11.533], [0.196, 0.745, 13.063], [5.218, 4.469, 11.907], [9.27, 1.555, 6.704], [6.573, 7.714, 5.961], [2.534, 6.53, 10.788], [0.367, 1.914, 6.427], [4.869, 4.063, 5.776], [8.779, 1.128, 15.268], [4.868, 2.918, 8.11], [9.285, 6.987, 6.422], [3.149, 9.836, 8.979], [6.387, 3.73, 12.726], [9.59, 3.572, 8.748], [6.321, 9.27, 5.489], [9.752, 1.631, 13.988], [9.541, 9.507, 8.33], [3.578, 1.692, 10.718], [3.066, 2.214, 6.188], [2.643, 4.082, 10.01], [0.346, 6.641, 6.03], [5.031, 4.435, 20.466], [8.466, 4.497, 20.514], [10.286, 0.501, 20.716], [3.208, 0.762, 23.08], [6.682, 0.514, 20.886], [8.458, 9.854, 22.601], [4.939, 9.618, 20.504], [6.706, 7.448, 24.614], [8.629, 3.018, 16.13], [6.87, 3.259, 20.164], [10.188, 5.722, 20.956], [6.483, 1.694, 18.975], [10.207, 6.009, 23.091], [3.204, 4.635, 24.564], [8.461, 3.345, 24.187], [3.135, 8.432, 20.825], [4.959, 8.596, 24.185], [8.611, 8.404, 18.703], [1.459, 7.126, 22.798], [4.956, 1.88, 22.794], [4.958, 7.128, 22.796], [3.205, 9.886, 24.548], [8.299, 0.608, 18.838], [8.49, 9.703, 20.392], [1.452, 5.698, 19.152], [1.647, 7.89, 15.479], [7.044, 2.369, 17.145], [9.37, 8.316, 15.444], [10.206, 7.448, 24.614], [3.208, 6.009, 23.091], [1.491, 8.241, 18.845], [1.353, 4.255, 20.483], [3.24, 0.53, 20.998], [10.35, 6.563, 17.174], [6.707, 6.012, 23.088], [0.004, 1.506, 18.782], [10.211, 2.195, 24.607], [6.984, 8.049, 11.787], [8.458, 8.599, 24.186], [10.065, 3.232, 20.284], [8.463, 4.604, 22.608], [1.462, 1.879, 22.789], [1.453, 9.851, 22.6], [9.84, 2.979, 17.613], [6.71, 9.891, 24.557], [10.482, 0.078, 17.331], [4.963, 9.852, 22.602], [10.212, 4.638, 24.565], [1.469, 9.564, 20.511], [3.208, 2.192, 24.614], [6.673, 5.694, 20.988], [1.798, 2.757, 19.015], [4.953, 4.602, 22.608], [4.957, 3.345, 24.189], [9.679, 7.708, 12.256], [6.708, 4.638, 24.559], [3.226, 6.943, 19.314], [6.653, 7.196, 19.001], [10.203, 6.967, 19.199], [10.206, 8.454, 20.67], [8.456, 7.128, 22.797], [10.21, 0.76, 23.081], [6.708, 2.198, 24.61], [1.458, 8.595, 24.185], [6.708, 0.762, 23.082], [3.21, 7.446, 24.617], [10.207, 9.889, 24.556], [8.459, 1.879, 22.794], [1.947, 0.402, 18.959], [3.296, 5.626, 20.926], [1.46, 3.344, 24.187], [1.458, 4.6, 22.606], [6.477, 8.103, 17.16], [3.189, 6.754, 15.531], [8.153, 4.179, 14.482], [3.264, 1.892, 19.652], [5.048, 5.749, 18.974], [10.477, 2.882, 14.69], [1.533, 4.474, 13.819], [1.976, 9.499, 17.125], [6.369, 9.883, 15.456], [10.459, 5.822, 14.517], [4.762, 7.528, 15.168], [4.604, 2.912, 19.004], [0.016, 7.107, 15.584], [4.031, 9.583, 16.597], [9.433, 10.203, 11.053], [6.759, 0.566, 13.687], [3.216, 6.956, 17.209], [6.796, 8.5, 20.545], [8.4, 9.709, 16.764], [8.611, 8.842, 11.969], [3.199, 3.063, 20.959], [4.778, 0.545, 19.052], [2.975, 5.1, 15.449], [8.381, 5.83, 19.017]]}, "structure_after_r2SCAN": {"cell_angstrom": [10.5, 10.5, 30.0], "elements": "O O Si O O O O O O Si Si O Si Si Si O O O Si O O O Si O O O Si Si O O Si O O O Si O Si O O Si O O O O O Si O Si O Si Si O O Si Si Si O O O O O Si O O O O Si Si O O O O Hf Hf O Hf O O Hf O Hf O O Hf Hf O Hf O Hf O O O O O O Hf O O O O O Hf O Hf O O Hf Hf O O Hf O O O O O O O O O Hf O O O O Hf O O Hf Hf Hf O O Hf O Hf Hf O O O O O Hf O O V O V O O Y Y O O O O V O O Y O O Y V O O O O", "tags": "100001000111110101000100000111101001000111011101100111001001000100101010111212121111222121222211111122111121212122212122121122121111222222221122111111111111111111111111", "positions_angstrom": [[5.444, 4.222, 10.339], [2.27, 1.735, 8.574], [4.449, 5.534, 6.376], [8.019, 7.15, 5.383], [8.524, 3.012, 6.608], [0.377, 4.938, 10.679], [5.318, 6.712, 5.635], [0.569, 9.319, 8.823], [6.514, 10.289, 7.874], [2.698, 0.724, 9.775], [3.587, 6.924, 12.019], [5.697, 8.793, 9.822], [0.119, 0.799, 11.407], [5.526, 8.938, 16.022], [6.81, 8.898, 8.691], [8.528, 2.221, 12.982], [5.598, 1.404, 6.01], [8.326, 8.951, 9.289], [6.651, 0.181, 6.275], [6.735, 7.722, 7.581], [9.37, 0.597, 8.027], [5.054, 8.38, 18.947], [8.494, 4.187, 7.72], [1.124, 5.967, 8.499], [9.398, 8.479, 7.074], [2.342, 7.92, 7.352], [1.857, 1.486, 6.986], [9.818, 3.734, 10.386], [8.388, 9.895, 13.437], [2.776, 6.579, 13.362], [8.053, 3.819, 12.881], [7.057, 4.287, 8.421], [3.936, 3.73, 12.388], [2.818, 5.676, 6.282], [5.484, 4.293, 8.765], [1.646, 3.035, 12.231], [4.62, 2.615, 6.508], [8.17, 0.663, 5.839], [8.886, 5.684, 7.304], [5.665, 8.966, 11.44], [1.526, 0.326, 10.809], [4.992, 6.058, 12.066], [1.88, 10.378, 6.754], [4.194, 8.411, 11.895], [10.183, 2.218, 10.765], [1.728, 5.439, 9.937], [4.791, 5.529, 7.971], [2.907, 3.076, 11.266], [5.779, 10.458, 12.019], [1.972, 9.331, 7.987], [1.638, 6.504, 7.032], [8.64, 4.25, 11.433], [0.247, 0.809, 13.058], [5.267, 4.502, 11.892], [9.27, 1.555, 6.704], [6.573, 7.714, 5.961], [2.582, 6.562, 10.755], [0.367, 1.914, 6.427], [4.869, 4.063, 5.776], [8.878, 1.33, 15.257], [4.868, 2.918, 8.11], [9.285, 6.987, 6.422], [3.149, 9.836, 8.979], [6.436, 3.761, 12.721], [9.59, 3.572, 8.748], [6.321, 9.27, 5.489], [9.837, 1.757, 13.954], [9.541, 9.507, 8.33], [3.608, 1.711, 10.702], [3.066, 2.214, 6.188], [2.69, 4.111, 9.992], [0.346, 6.641, 6.03], [5.254, 4.611, 20.302], [8.693, 4.674, 20.359], [10.51, 0.681, 20.556], [3.438, 0.928, 22.919], [6.914, 0.689, 20.734], [8.688, 10.019, 22.44], [5.171, 9.789, 20.347], [6.937, 7.614, 24.454], [8.798, 3.265, 16.044], [7.093, 3.44, 20.037], [10.408, 5.892, 20.801], [6.703, 1.887, 18.844], [10.438, 6.175, 22.93], [3.434, 4.801, 24.404], [8.691, 3.511, 24.027], [3.351, 8.623, 20.663], [5.189, 8.762, 24.024], [8.827, 8.576, 18.555], [1.689, 7.291, 22.638], [5.187, 2.046, 22.633], [5.188, 7.294, 22.636], [3.436, 10.052, 24.387], [8.511, 0.79, 18.676], [8.711, 9.882, 20.228], [1.677, 5.874, 19.013], [1.835, 8.017, 15.319], [7.227, 2.662, 17.072], [9.548, 8.422, 15.302], [10.436, 7.614, 24.453], [3.438, 6.174, 22.93], [1.693, 8.423, 18.708], [1.573, 4.425, 20.322], [3.458, 0.715, 20.835], [10.594, 6.744, 17.046], [6.937, 6.178, 22.927], [0.217, 1.676, 18.612], [10.442, 2.361, 24.447], [7.03, 8.162, 11.863], [8.688, 8.765, 24.025], [10.278, 3.406, 20.112], [8.693, 4.77, 22.447], [1.692, 2.045, 22.628], [1.684, 10.017, 22.44], [10.084, 3.156, 17.456], [6.94, 10.057, 24.396], [10.686, 0.232, 17.185], [5.193, 10.018, 22.441], [10.443, 4.803, 24.404], [1.683, 9.746, 20.347], [3.438, 2.358, 24.454], [6.897, 5.886, 20.82], [2.018, 2.933, 18.869], [5.184, 4.767, 22.448], [5.187, 3.51, 24.028], [9.727, 7.826, 12.406], [6.938, 4.804, 24.398], [3.445, 7.126, 19.166], [6.881, 7.354, 18.865], [10.423, 7.152, 19.058], [10.423, 8.634, 20.53], [8.687, 7.294, 22.636], [10.44, 0.926, 22.92], [6.938, 2.364, 24.45], [1.688, 8.761, 24.025], [6.938, 0.928, 22.922], [3.44, 7.611, 24.456], [10.437, 10.055, 24.395], [8.689, 2.045, 22.634], [2.178, 0.583, 18.793], [3.524, 5.802, 20.77], [1.691, 3.51, 24.026], [1.688, 4.766, 22.445], [6.669, 8.245, 17.017], [3.386, 6.871, 15.398], [8.278, 4.375, 14.371], [3.482, 2.057, 19.503], [5.27, 5.913, 18.81], [10.6, 3.01, 14.608], [1.729, 4.504, 13.811], [2.151, 9.644, 16.944], [6.515, 10.075, 15.38], [10.666, 5.882, 14.452], [4.94, 7.688, 15.04], [4.824, 3.093, 18.868], [0.217, 7.235, 15.435], [4.212, 9.739, 16.487], [9.465, 10.241, 11.062], [6.795, 0.769, 13.618], [3.382, 7.151, 17.073], [7.025, 8.682, 20.394], [8.591, 9.853, 16.591], [8.656, 8.94, 12.055], [3.414, 3.234, 20.814], [5.002, 0.726, 18.907], [3.253, 5.208, 15.376], [8.611, 5.991, 18.852]]}, "run_times": ["melt and quench of 2 cells with the learned potential PET-MAD, 64 runs (168 atoms): 2,280 to 5,525 s each on 4 vCPUs (AMD EPYC, Intel Xeon).", "r²SCAN relaxation, 128 runs (168 atoms): 89 to 735 s each on 16 vCPUs (AMD EPYC, Intel Xeon).", "HSE06 single point, 4 runs (168 atoms): 454 to 712 s each on 16 vCPUs (AMD EPYC)."]}